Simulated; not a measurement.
{"material": "amorphous La₅₄Hf₄₆ oxide", "family": "amorphous high-κ oxides", "design": {"base": "Hf", "second": "La", "second_percent": 54, "third": null, "third_percent": 0, "fourth": null, "fourth_percent": 0, "nitrogen": 0}, "nominal_atomic_percent": {"Hf": 16.85, "La": 19.78, "O": 63.37}, "method": "One cell of this glass, which learned potentials quenched from the melt and DFT then relaxed. One cell's values scatter about the glass's. Springs kept the hot anions from pairing. So fast a quench leaves more disorder than a real glass has, and the composition may really crystallise or unmix. VASP then calculated the cells in r²SCAN+rVV10 at one k-point, without spin. A cell counts as relaxed if no force is over 0.15 eV/Å. A learned potential proposes how the ions follow a strain or a field, and directions in which it slides are pinned. That can leave one cell's modulus a fifth too high. The moduli are Voigt's averages, an upper bound. Neighbours are counted within 1.32 times the cation's usual distance to its three nearest anions, and their means are over the cations. The mean bond length averages each kind of bond's median. The formation energy is from the elements' crystals and molecules, whose runs had their own cutoff and k-meshes, with no correction. The electrons' responses are plain r²SCAN's. The spectrum is of independent electrons on a finer mesh, with the empty bands raised by HSE06's shift. Tauc's line is fitted where α is 30,000 to 200,000 per cm, and no gap is given where it ends well below the cells' lowest transitions. The index is at 633 nm, from ε∞ in a finite field, with that spectrum's dispersion.", "check_against_measurements": {"summary": "Against measurements on dense films and bulk glasses of oxides and oxynitrides, this method's mean error, and its root-mean-square error in a change, were: density 1% low and 5% (45 cases); Young's modulus 18% low and 21% (29 cases); index 1% high and 3% (34 cases); dielectric constant κ 3% low and 37% (76 cases); Tauc gap 13% low and 23% (31 cases, and 1 with no value). Over amorphous materials of all sorts, they were 1% high and 2% for 50 bond lengths, and 1% high and 13% for 53 coordination numbers. No formation energy or thermal conductivity was compared.", "properties": {"density": {"bar": "met", "least_change_taken_as_resolved": "12%"}, "Young's modulus": {"bar": "missed, with an error in a change of 21% (23% among films), against a bar of 11% and 64% for predicting no change", "least_change_taken_as_resolved": "26%"}, "refractive index": {"bar": "missed, with an error in a change of 4.1% among films, against a bar of 3.5% and 19% for predicting no change", "least_change_taken_as_resolved": "7%"}, "dielectric constant κ": {"bar": "missed, with an error in a change of 37% (45% among films), against a bar of 15% and 90% for predicting no change", "least_change_taken_as_resolved": "57%"}, "Tauc gap": {"bar": "missed, with an error in a change of 23%, against a bar of 9% and 39% for predicting no change", "least_change_taken_as_resolved": "26%"}, "mean bond length": {"bar": "missed, with an error in a change of 2.7% among films, against a bar of 2% and 22% for predicting no change", "least_change_taken_as_resolved": "4%"}, "mean coordination number": {"bar": "missed, with an error in a change of 13% (15% among films), against a bar of 10% and 69% for predicting no change", "least_change_taken_as_resolved": "17%"}}}, "known_limit": "In the comparison with measurements, five of nine films with much La or Zr had a calculated κ of 1.6 to 1.8 times the measured one, though two of LaLuO₃ had a third too little. So a rise in κ that comes from adding either may not be real.", "atoms_in_the_cell": {"Hf": 17, "La": 20, "O": 64}, "density_g_per_cm3": 7.592, "youngs_modulus_gpa": 107.243, "mean_coordination": 6.595, "mean_bond_length_angstrom": 2.334, "formation_energy_ev_per_atom": -3.749, "bulk_modulus_gpa": 114.879, "shear_modulus_gpa": 39.885, "failures": [], "structure_from_the_learned_potential": {"cubic_cell_side_angstrom": 11.465, "positions_angstrom": {"Hf": [[0.881, 10.537, 2.897], [0.999, 6.013, 5.646], [9.087, 9.903, 1.032], [8.564, 5.328, 1.655], [11.246, 9.289, 7.39], [9.344, 0.202, 4.71], [3.398, 0.663, 3.997], [0.443, 3.768, 8.379], [11.384, 3.82, 0.18], [9.919, 3.068, 5.961], [3.821, 9.579, 8.051], [6.51, 2.542, 9.58], [3.522, 1.591, 9.415], [8.886, 4.17, 9.633], [3.57, 1.569, 0.998], [7.932, 5.393, 7.005], [6.283, 7.571, 1.733]], "La": [[0.913, 3.297, 3.363], [0.346, 6.832, 1.876], [2.99, 8.735, 4.799], [0.693, 0.276, 10.91], [3.275, 4.967, 0.155], [1.347, 0.708, 6.7], [9.485, 8.203, 4.31], [9.405, 0.631, 8.754], [5.974, 3.225, 3.013], [6.25, 10.752, 10.739], [5.603, 6.357, 4.918], [1.843, 6.927, 9.309], [7.158, 9.231, 7.036], [3.822, 4.44, 7.167], [5.952, 6.512, 9.82], [9.084, 1.726, 1.476], [9.48, 7.697, 10.145], [6.468, 1.86, 6.251], [3.26, 9.055, 0.646], [6.326, 10.631, 3.168]], "O": [[5.544, 9.42, 1.042], [9.621, 6.48, 2.924], [1.837, 11.007, 4.744], [10.538, 1.909, 4.383], [8.302, 4.127, 5.464], [3.359, 0.0, 11.024], [1.113, 10.157, 0.99], [2.149, 2.601, 8.213], [10.307, 8.345, 0.74], [3.277, 8.694, 9.711], [6.815, 4.391, 10.291], [5.981, 5.747, 7.289], [1.212, 5.717, 3.725], [4.095, 3.419, 1.648], [7.996, 10.121, 4.999], [0.084, 4.185, 5.533], [4.903, 2.56, 8.232], [5.355, 3.815, 5.235], [5.15, 8.037, 3.469], [7.896, 8.844, 2.444], [3.92, 5.478, 9.315], [9.263, 9.496, 8.009], [7.639, 6.706, 0.44], [4.866, 1.03, 2.487], [2.093, 1.15, 2.33], [10.222, 10.848, 2.863], [7.88, 7.138, 5.892], [11.387, 8.015, 8.936], [8.331, 2.255, 10.432], [4.764, 8.829, 6.397], [3.189, 10.18, 2.89], [5.131, 1.782, 10.832], [6.982, 0.66, 8.628], [2.448, 2.458, 10.937], [6.746, 5.8, 2.851], [7.66, 3.527, 1.611], [1.986, 9.217, 7.108], [4.848, 6.821, 0.5], [0.747, 8.665, 3.427], [8.78, 1.277, 6.374], [8.234, 6.133, 8.885], [10.738, 10.559, 5.777], [5.752, 9.304, 8.879], [3.075, 6.376, 5.631], [10.259, 4.058, 1.91], [11.269, 7.587, 6.004], [9.971, 4.542, 7.771], [1.999, 7.08, 0.247], [7.637, 3.419, 7.998], [11.06, 2.105, 7.39], [1.364, 4.524, 1.347], [3.367, 0.059, 8.133], [1.521, 5.284, 7.509], [9.754, 5.199, 11.177], [0.973, 4.798, 10.085], [9.941, 11.329, 11.236], [11.385, 1.953, 0.878], [8.043, 9.345, 10.867], [7.574, 11.377, 1.242], [2.528, 2.181, 4.958], [5.016, 0.273, 5.13], [0.154, 11.015, 8.533], [7.71, 1.206, 3.794], [10.658, 2.957, 9.833]]}}, "structure_relaxed_by_dft": {"cubic_cell_side_angstrom": 11.435, "positions_angstrom": {"Hf": [[0.875, 10.528, 2.902], [0.999, 5.998, 5.615], [9.058, 9.888, 1.04], [8.54, 5.323, 1.649], [11.213, 9.256, 7.383], [9.311, 0.201, 4.702], [3.389, 0.668, 3.999], [0.437, 3.753, 8.352], [11.352, 3.809, 0.172], [9.892, 3.054, 5.926], [3.823, 9.538, 8.018], [6.488, 2.56, 9.582], [3.504, 1.585, 9.379], [8.856, 4.171, 9.611], [3.561, 1.559, 0.996], [7.934, 5.391, 6.98], [6.263, 7.541, 1.726]], "La": [[0.913, 3.281, 3.339], [0.351, 6.817, 1.863], [2.976, 8.693, 4.771], [0.701, 0.279, 10.894], [3.263, 4.952, 0.153], [1.332, 0.696, 6.691], [9.492, 8.211, 4.299], [9.378, 0.633, 8.768], [5.967, 3.188, 3.015], [6.234, 10.754, 10.717], [5.603, 6.331, 4.9], [1.839, 6.905, 9.251], [7.15, 9.213, 7.012], [3.806, 4.402, 7.125], [5.902, 6.535, 9.767], [9.07, 1.725, 1.502], [9.433, 7.688, 10.123], [6.465, 1.868, 6.262], [3.255, 9.02, 0.627], [6.284, 10.59, 3.164]], "O": [[5.532, 9.385, 1.028], [9.599, 6.471, 2.922], [1.837, 10.976, 4.743], [10.515, 1.896, 4.349], [8.238, 4.076, 5.456], [3.359, 11.416, 10.99], [1.124, 10.131, 1.003], [2.132, 2.578, 8.195], [10.27, 8.331, 0.743], [3.348, 8.594, 9.675], [6.793, 4.405, 10.278], [5.974, 5.727, 7.261], [1.251, 5.707, 3.701], [4.068, 3.402, 1.667], [7.966, 10.096, 4.967], [0.054, 4.198, 5.489], [4.891, 2.547, 8.217], [5.31, 3.809, 5.215], [5.107, 8.006, 3.446], [7.864, 8.821, 2.427], [3.907, 5.44, 9.284], [9.243, 9.483, 7.985], [7.621, 6.706, 0.425], [4.851, 1.012, 2.473], [2.081, 1.128, 2.345], [10.181, 10.813, 2.847], [7.881, 7.124, 5.862], [11.343, 7.982, 8.918], [8.305, 2.261, 10.432], [4.764, 8.825, 6.364], [3.208, 10.159, 2.905], [5.092, 1.798, 10.819], [6.965, 0.67, 8.624], [2.414, 2.437, 10.91], [6.744, 5.786, 2.841], [7.64, 3.523, 1.608], [1.985, 9.154, 7.119], [4.826, 6.793, 0.493], [0.741, 8.645, 3.424], [8.761, 1.263, 6.366], [8.209, 6.123, 8.858], [10.712, 10.519, 5.749], [5.76, 9.276, 8.852], [3.08, 6.354, 5.619], [10.229, 4.054, 1.905], [11.238, 7.568, 5.996], [9.939, 4.534, 7.742], [1.99, 7.06, 0.227], [7.617, 3.423, 8.002], [11.026, 2.104, 7.356], [1.351, 4.523, 1.337], [3.36, 0.043, 8.116], [1.509, 5.251, 7.464], [9.734, 5.199, 11.154], [0.966, 4.787, 10.049], [9.919, 11.322, 11.213], [11.374, 1.955, 0.911], [8.033, 9.359, 10.823], [7.543, 11.355, 1.238], [2.51, 2.18, 4.962], [5.019, 0.306, 5.121], [0.167, 10.988, 8.52], [7.694, 1.209, 3.781], [10.626, 2.932, 9.807]]}}, "run_times": ["melt and quench on the learned potential PET-MAD-S 1.6 (with VASP's single points, to correct its pressure), 6 runs (101 atoms): 5,491 to 16,414 s each on 4 vCPUs (AMD EPYC, Intel Xeon).", "r²SCAN+rVV10 relaxation in VASP, 6 runs (101 atoms): 766 to 2,063 s each on 16 vCPUs (AMD EPYC, Intel Xeon).", "r²SCAN response to a field in VASP, 4 runs (101 atoms): 2,119 to 4,916 s each on 16 vCPUs (AMD EPYC, Intel Xeon).", "r²SCAN response to a field in VASP (again, by damped steps, as the Born charges had missed their sum rule), 2 runs (101 atoms): 3,139 to 5,193 s each on 16 vCPUs (AMD EPYC).", "r²SCAN+rVV10 force constants in VASP, 4 runs (101 atoms): 1,765 to 1,999 s each on 16 vCPUs (AMD EPYC, Intel Xeon).", "r²SCAN+rVV10 elastic constants in VASP, 6 runs (101 atoms): 2,030 to 3,718 s each on 16 vCPUs (AMD EPYC, Intel Xeon).", "HSE06 levels in VASP, 4 runs (101 atoms): 314 to 878 s each on 16 vCPUs (AMD EPYC).", "r²SCAN optical spectrum in VASP, 4 runs (101 atoms): 855 to 2,179 s each on 16 vCPUs (AMD EPYC, Intel Xeon)."]}